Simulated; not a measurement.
{"formula": "Ba2BiFeS5", "space_group": "Pnma", "property": "sound speeds, the Debye temperature, and rough estimates of the thermal conductivity", "method": {"name": "Christoffel's equation for sound, starting from the crystal as relaxed in revPBE", "program": "dft", "run_in": "revPBE", "by_quantity": ["Debye temperature, longitudinal speed of sound, transverse speed of sound: revPBE, from the elastic constants"], "in_general": "The elastic constants, from strained cells in the ground state's own method, give the speeds and the Debye temperature. Cahill's model gives the conductivity of a glass, and Slack's formula a rough one for the crystal, with no scattering calculated and the anharmonicity guessed from Poisson's ratio. In our test on 51 measured crystals, with r²SCAN's elastic constants, Slack's was typically off by a factor of 2.6, either way. The ground state's own program gives the stresses. Our own scripts fit the elastic constants to them, and apply the published formulas."}, "structure": {"cell": {"a": 12.402, "b": 8.973, "c": 9.246}, "sites": [["Ba", "8d", 0.1756, 0.0068, 0.1188], ["Bi", "4c", 0.4818, 0.25, 0.9757], ["Fe", "4c", 0.4029, 0.25, 0.3225], ["S", "4c", 0.0033, 0.25, 0.9791], ["S", "4c", 0.2267, 0.25, 0.38], ["S", "4c", 0.2889, 0.25, 0.8738], ["S", "8d", 0.0581, 0.5452, 0.6809]], "relaxed_in": "revPBE", "starting_structure": "a measured one from the Crystallography Open Database"}, "values": {"longitudinal_sound_speed_of_a_polycrystal_in_km/s": 3.19, "shear_sound_speed_of_a_polycrystal_in_km/s": 1.86, "Debye_mean_of_the_sound_speeds_in_km/s": 2.04, "highest_sound_speed_in_any_direction_in_km/s": 3.5, "lowest_sound_speed_in_any_direction_in_km/s": 1.58, "acoustic_impedance_of_a_polycrystal_in_MRayl": 14.4, "Debye_temperature_from_the_elastic_constants_in_K": 199, "least_lattice_thermal_conductivity_at_300_K_by_Cahill's_model_in_W/(m_K)": 0.4, "lattice_thermal_conductivity_at_300_K_by_Slack's_formula_in_W/(m_K)": 0.9}, "notes_on_the_results": {"notes": ["Sound, from the elastic constants by the DFT code's revPBE: in a polycrystal 3.19 km/s lengthwise and 1.86 in shear, from a bulk modulus of 25.2 GPa, a shear modulus of 15.6 GPa and a density of 4.52 g/cm³. Its acoustic impedance is 14.4 MRayl.", "The three waves' speeds in km/s are 3.45, 1.74 and 1.73 along a; 3.41, 2.18 and 1.73 along b; 2.78, 2.18 and 1.74 along c. Over all directions they range from 1.58 to 3.50.", "Debye temperature: 199 K, from a mean speed of 2.04 km/s, which is over the single crystal's directions and weights the slowest waves most.", "Cahill's model gives 0.40 W/(m K) at 300 K for the conductivity that its lattice would have as a glass, which is roughly the least that it could have.", "Slack's formula gives 0.85 W/(m K) at 300 K, for 36 atoms in the primitive cell and a Grüneisen parameter of 1.47, which is only guessed from Poisson's ratio, 0.24. No scattering of phonons was calculated."]}, "run_times": {"this_calculation": ["revPBE relaxation in a fixed cell for the elastic constants, 9 runs (72 atoms, 32 k-points, spin-polarised): from 3.8 min to 12 min (both of those: 5 steps) on 16 vCPUs, summing to 54 min.", "revPBE single point for the elastic constants (72 atoms, 32 k-points, spin-polarised): 2.3 min on 16 vCPUs (Intel Xeon).", "Together these used 15 vCPU-hours."]}}